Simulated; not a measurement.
{"series": "Core levels after adsorption of HNMe2 on monoclinic HfO₂(-111)", "what_changes": "how the surface is ended", "about": "These values are gathered from the members' own records, and the series may have further members that aren't given here. A pair of members is compared in the methods that have both. The methods disagree on it if two put it in opposite orders, each by more than any stated margin, and it's otherwise too close to tell if one is within that margin. Signs are counted likewise. A percentage is null where the mean size is within the margin. Agreement between methods doesn't show that they're right.", "quantities": [{"quantity": "N 1s binding energy from the clean face's vacuum level, in eV", "methods_and_checks": ["Plane-wave PAW DFT in VASP 6.6.1, as the difference of total energies with and without a core hole, corrected on a surface for the hole's periodic images. Each functional takes the same structure, which r²SCAN+rVV10 in our DFT code relaxed, mostly from a learned potential's proposal. Each element's binding energies are tied to one measured line, so the functionals' agreement on their size shows little, and it's their changes between members that test them. The runs have a frozen core, and on our test molecules r²SCAN's 2p shifts of Al, Si, P and S were on average 6 to 7% larger than all-electron PySCF's, by up to 0.6 eV, and some metals' were off by as large a share or more. A small shift whose initial- and final-state parts nearly cancel can be off by a larger one. A member with unlike atoms of an element gives the sort that its note names. Unless the quantity names an element, that atom can be of another element from one member to the next, as the one that binds comes first. Outside metals each face has its own zero, its vacuum level, so a change of binding energy between faces includes that of their potentials, and spectra wouldn't show it as it stands. Members can differ in their site and coverage, and their own records have the known errors."], "members": [{"member": "bare monoclinic HfO₂(-111)", "note": "1s of N in HNMe2, bonded to H and 2 C, and to Hf of the surface; its sort is unchecked against measurements", "r²SCAN": 405.26, "HSE06": 405.33, "PBEsol": 405.32}, {"member": "fluorinated monoclinic HfO₂(-111), with 18.3 F per nm²", "note": "1s of N in HNMe2, bonded to H and 2 C, and to Hf of the surface; its sort is unchecked against measurements", "r²SCAN": 406.15, "HSE06": 406.25, "PBEsol": 406.19}, {"member": "hydroxylated monoclinic HfO₂(-111), with 2.3 terminal OH and 2.3 bridging OH per nm²", "note": "1s of N in HNMe2, bonded to H and 2 C, and to Hf of the surface; its sort is unchecked against measurements", "r²SCAN": 404.56, "HSE06": 404.65, "PBEsol": 404.62}], "agreement": {"margin": 0.1, "all methods": {"on_each_member's_sign": {"agree": 3, "disagree": 0}, "on_each_pair's_order": {"agree": 3, "disagree": 0}}, "HSE06 against r²SCAN": {"on_each_member's_sign": {"agree": 3, "disagree": 0}, "on_each_pair's_order": {"agree": 3, "disagree": 0}, "mean_difference": 0.0867, "mean_absolute_difference_as_percent_of_the_mean_size": 0.0, "mean_absolute_difference_in_changes_between_members_as_percent_of_their_mean_size": 1.9}, "PBEsol against r²SCAN": {"on_each_member's_sign": {"agree": 3, "disagree": 0}, "on_each_pair's_order": {"agree": 3, "disagree": 0}, "mean_difference": 0.0533, "mean_absolute_difference_as_percent_of_the_mean_size": 0.0, "mean_absolute_difference_in_changes_between_members_as_percent_of_their_mean_size": 1.3}}}, {"quantity": "shift from free HNMe2's N bonded to H and 2 C, in eV", "methods_and_checks": ["Plane-wave PAW DFT in VASP 6.6.1, as the difference of total energies with and without a core hole, corrected on a surface for the hole's periodic images. Each functional takes the same structure, which r²SCAN+rVV10 in our DFT code relaxed, mostly from a learned potential's proposal. Each element's binding energies are tied to one measured line, so the functionals' agreement on their size shows little, and it's their changes between members that test them. The runs have a frozen core, and on our test molecules r²SCAN's 2p shifts of Al, Si, P and S were on average 6 to 7% larger than all-electron PySCF's, by up to 0.6 eV, and some metals' were off by as large a share or more. A small shift whose initial- and final-state parts nearly cancel can be off by a larger one. A member with unlike atoms of an element gives the sort that its note names. Unless the quantity names an element, that atom can be of another element from one member to the next, as the one that binds comes first. Outside metals each face has its own zero, its vacuum level, so a change of binding energy between faces includes that of their potentials, and spectra wouldn't show it as it stands. Members can differ in their site and coverage, and their own records have the known errors."], "members": [{"member": "bare monoclinic HfO₂(-111)", "note": "1s of N in HNMe2, bonded to H and 2 C, and to Hf of the surface; counted from free HNMe2's N bonded to H and 2 C; its sort is unchecked against measurements", "r²SCAN": 0.4, "HSE06": 0.46, "PBEsol": 0.35}, {"member": "fluorinated monoclinic HfO₂(-111), with 18.3 F per nm²", "note": "1s of N in HNMe2, bonded to H and 2 C, and to Hf of the surface; counted from free HNMe2's N bonded to H and 2 C; its sort is unchecked against measurements", "r²SCAN": 1.29, "HSE06": 1.37, "PBEsol": 1.22}, {"member": "hydroxylated monoclinic HfO₂(-111), with 2.3 terminal OH and 2.3 bridging OH per nm²", "note": "1s of N in HNMe2, bonded to H and 2 C, and to Hf of the surface; counted from free HNMe2's N bonded to H and 2 C; its sort is unchecked against measurements", "r²SCAN": -0.3, "HSE06": -0.22, "PBEsol": -0.35}], "agreement": {"margin": 0.1, "all methods": {"on_each_member's_sign": {"agree": 3, "disagree": 0}, "on_each_pair's_order": {"agree": 3, "disagree": 0}}, "HSE06 against r²SCAN": {"on_each_member's_sign": {"agree": 3, "disagree": 0}, "on_each_pair's_order": {"agree": 3, "disagree": 0}, "mean_difference": 0.0733, "mean_absolute_difference_as_percent_of_the_mean_size": 11.1, "mean_absolute_difference_in_changes_between_members_as_percent_of_their_mean_size": 1.3}, "PBEsol against r²SCAN": {"on_each_member's_sign": {"agree": 3, "disagree": 0}, "on_each_pair's_order": {"agree": 3, "disagree": 0}, "mean_difference": -0.0567, "mean_absolute_difference_as_percent_of_the_mean_size": 8.5, "mean_absolute_difference_in_changes_between_members_as_percent_of_their_mean_size": 1.3}}}, {"quantity": "C 1s binding energy from the clean face's vacuum level, in eV", "methods_and_checks": ["Plane-wave PAW DFT in VASP 6.6.1, as the difference of total energies with and without a core hole, corrected on a surface for the hole's periodic images. Each functional takes the same structure, which r²SCAN+rVV10 in our DFT code relaxed, mostly from a learned potential's proposal. Each element's binding energies are tied to one measured line, so the functionals' agreement on their size shows little, and it's their changes between members that test them. The runs have a frozen core, and on our test molecules r²SCAN's 2p shifts of Al, Si, P and S were on average 6 to 7% larger than all-electron PySCF's, by up to 0.6 eV, and some metals' were off by as large a share or more. A small shift whose initial- and final-state parts nearly cancel can be off by a larger one. A member with unlike atoms of an element gives the sort that its note names. Unless the quantity names an element, that atom can be of another element from one member to the next, as the one that binds comes first. Outside metals each face has its own zero, its vacuum level, so a change of binding energy between faces includes that of their potentials, and spectra wouldn't show it as it stands. Members can differ in their site and coverage, and their own records have the known errors."], "members": [{"member": "bare monoclinic HfO₂(-111)", "note": "1s of C in HNMe2, bonded to 3 H and N; its sort is unchecked against measurements", "r²SCAN": 291.32, "HSE06": 291.36, "PBEsol": 291.26}, {"member": "fluorinated monoclinic HfO₂(-111), with 18.3 F per nm²", "note": "1s of C in HNMe2, bonded to 3 H and N; its sort is unchecked against measurements", "r²SCAN": 291.62, "HSE06": 291.68, "PBEsol": 291.55}, {"member": "hydroxylated monoclinic HfO₂(-111), with 2.3 terminal OH and 2.3 bridging OH per nm²", "note": "1s of C in HNMe2, bonded to 3 H and N; its sort is unchecked against measurements", "r²SCAN": 290.61, "HSE06": 290.66, "PBEsol": 290.55}], "agreement": {"margin": 0.1, "all methods": {"on_each_member's_sign": {"agree": 3, "disagree": 0}, "on_each_pair's_order": {"agree": 3, "disagree": 0}}, "HSE06 against r²SCAN": {"on_each_member's_sign": {"agree": 3, "disagree": 0}, "on_each_pair's_order": {"agree": 3, "disagree": 0}, "mean_difference": 0.05, "mean_absolute_difference_as_percent_of_the_mean_size": 0.0, "mean_absolute_difference_in_changes_between_members_as_percent_of_their_mean_size": 2.0}, "PBEsol against r²SCAN": {"on_each_member's_sign": {"agree": 3, "disagree": 0}, "on_each_pair's_order": {"agree": 3, "disagree": 0}, "mean_difference": -0.0633, "mean_absolute_difference_as_percent_of_the_mean_size": 0.0, "mean_absolute_difference_in_changes_between_members_as_percent_of_their_mean_size": 1.0}}}, {"quantity": "shift from free HNMe2's C bonded to 3 H and N, in eV", "methods_and_checks": ["Plane-wave PAW DFT in VASP 6.6.1, as the difference of total energies with and without a core hole, corrected on a surface for the hole's periodic images. Each functional takes the same structure, which r²SCAN+rVV10 in our DFT code relaxed, mostly from a learned potential's proposal. Each element's binding energies are tied to one measured line, so the functionals' agreement on their size shows little, and it's their changes between members that test them. The runs have a frozen core, and on our test molecules r²SCAN's 2p shifts of Al, Si, P and S were on average 6 to 7% larger than all-electron PySCF's, by up to 0.6 eV, and some metals' were off by as large a share or more. A small shift whose initial- and final-state parts nearly cancel can be off by a larger one. A member with unlike atoms of an element gives the sort that its note names. Unless the quantity names an element, that atom can be of another element from one member to the next, as the one that binds comes first. Outside metals each face has its own zero, its vacuum level, so a change of binding energy between faces includes that of their potentials, and spectra wouldn't show it as it stands. Members can differ in their site and coverage, and their own records have the known errors."], "members": [{"member": "bare monoclinic HfO₂(-111)", "note": "1s of C in HNMe2, bonded to 3 H and N; counted from free HNMe2's C bonded to 3 H and N; its sort is unchecked against measurements", "r²SCAN": -0.08, "HSE06": -0.06, "PBEsol": -0.15}, {"member": "fluorinated monoclinic HfO₂(-111), with 18.3 F per nm²", "note": "1s of C in HNMe2, bonded to 3 H and N; counted from free HNMe2's C bonded to 3 H and N; its sort is unchecked against measurements", "r²SCAN": 0.22, "HSE06": 0.26, "PBEsol": 0.15}, {"member": "hydroxylated monoclinic HfO₂(-111), with 2.3 terminal OH and 2.3 bridging OH per nm²", "note": "1s of C in HNMe2, bonded to 3 H and N; counted from free HNMe2's C bonded to 3 H and N; its sort is unchecked against measurements", "r²SCAN": -0.79, "HSE06": -0.76, "PBEsol": -0.85}], "agreement": {"margin": 0.1, "all methods": {"on_each_member's_sign": {"agree": 2, "disagree": 0, "too_close_to_tell": 1}, "on_each_pair's_order": {"agree": 3, "disagree": 0}}, "HSE06 against r²SCAN": {"on_each_member's_sign": {"agree": 2, "disagree": 0, "too_close_to_tell": 1}, "on_each_pair's_order": {"agree": 3, "disagree": 0}, "mean_difference": 0.03, "mean_absolute_difference_as_percent_of_the_mean_size": 8.3, "mean_absolute_difference_in_changes_between_members_as_percent_of_their_mean_size": 2.0}, "PBEsol against r²SCAN": {"on_each_member's_sign": {"agree": 2, "disagree": 0, "too_close_to_tell": 1}, "on_each_pair's_order": {"agree": 3, "disagree": 0}, "mean_difference": -0.0667, "mean_absolute_difference_as_percent_of_the_mean_size": 18.3, "mean_absolute_difference_in_changes_between_members_as_percent_of_their_mean_size": 1.0}}}, {"quantity": "shift from the substrate's own line, of a surface atom that the species has changed, in eV", "methods_and_checks": ["Plane-wave PAW DFT in VASP 6.6.1, as the difference of total energies with and without a core hole, corrected on a surface for the hole's periodic images. Each functional takes the same structure, which r²SCAN+rVV10 in our DFT code relaxed, mostly from a learned potential's proposal. Each element's binding energies are tied to one measured line, so the functionals' agreement on their size shows little, and it's their changes between members that test them. The runs have a frozen core, and on our test molecules r²SCAN's 2p shifts of Al, Si, P and S were on average 6 to 7% larger than all-electron PySCF's, by up to 0.6 eV, and some metals' were off by as large a share or more. A small shift whose initial- and final-state parts nearly cancel can be off by a larger one. A member with unlike atoms of an element gives the sort that its note names. Unless the quantity names an element, that atom can be of another element from one member to the next, as the one that binds comes first. Outside metals each face has its own zero, its vacuum level, so a change of binding energy between faces includes that of their potentials, and spectra wouldn't show it as it stands. Members can differ in their site and coverage, and their own records have the known errors."], "members": [{"member": "bare monoclinic HfO₂(-111)", "note": "4f7/2 of surface Hf bonded to 6 O, and to N of the species; its sort is unchecked against measurements", "r²SCAN": 0.17, "HSE06": 0.2, "PBEsol": 0.16}, {"member": "fluorinated monoclinic HfO₂(-111), with 18.3 F per nm²", "note": "4f7/2 of surface Hf bonded to 3 O and 4 F, and to N of the species; its sort is unchecked against measurements", "r²SCAN": 0.97, "HSE06": 1.01, "PBEsol": 0.94}, {"member": "hydroxylated monoclinic HfO₂(-111), with 2.3 terminal OH and 2.3 bridging OH per nm²", "note": "4f7/2 of surface Hf bonded to 6 O, and to N of the species; its sort is unchecked against measurements", "r²SCAN": 0.13, "HSE06": 0.15, "PBEsol": 0.12}], "agreement": {"margin": 0.1, "all methods": {"on_each_member's_sign": {"agree": 3, "disagree": 0}, "on_each_pair's_order": {"agree": 2, "disagree": 0, "too_close_to_tell": 1}}, "HSE06 against r²SCAN": {"on_each_member's_sign": {"agree": 3, "disagree": 0}, "on_each_pair's_order": {"agree": 2, "disagree": 0, "too_close_to_tell": 1}, "mean_difference": 0.03, "mean_absolute_difference_as_percent_of_the_mean_size": 7.1, "mean_absolute_difference_in_changes_between_members_as_percent_of_their_mean_size": 2.4}, "PBEsol against r²SCAN": {"on_each_member's_sign": {"agree": 3, "disagree": 0}, "on_each_pair's_order": {"agree": 2, "disagree": 0, "too_close_to_tell": 1}, "mean_difference": -0.0167, "mean_absolute_difference_as_percent_of_the_mean_size": 3.9, "mean_absolute_difference_in_changes_between_members_as_percent_of_their_mean_size": 2.4}}}]}